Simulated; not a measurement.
{"formula": "Cs2Yb2BiAs", "space_group": "P4mm", "property": "a calculation that gave no result", "of": {"calculation": "an absorption spectrum with spin–orbit coupling", "settings": {"gap": "HSE06", "wavelength": 589, "thickness": 500}}, "method": {"name": "an absorption spectrum with spin–orbit coupling, for the crystal as relaxed in r²SCAN+rVV10", "program": "dft"}, "notes": ["The remaining notes are on the crystal's structure and ground state.", "r²SCAN binds trivalent Yb too weakly, by about 0.6 eV for each Yb atom beyond its usual error, and divalent YbCl₂ by 0.4, in our tests against measurement. It also puts Yb's filled 4f levels too high, which narrows the gap of a compound of divalent Yb or closes it.", "The ground state's two gaps alone don't show whether spin–orbit coupling has inverted the bands.", "Without spin–orbit coupling, the gap in r²SCAN+rVV10 of a compound of Pb, Bi or Po can be far wider than the real one, as it is in PbTe and Bi₂Te₃.", "With spin–orbit coupling a gap in r²SCAN+rVV10 is usually too narrow, unless the bands are inverted, so it needn't be nearer the real one than the gap without."], "structure": {"cell": {"a": 5.222, "c": 8.666}, "sites": [["Cs", "1a", 0, 0, 0], ["Cs", "1b", 0.5, 0.5, 0.2586], ["Yb", "2c", 0.5, 0, 0.6509], ["Bi", "1a", 0, 0, 0.4421], ["As", "1b", 0.5, 0.5, 0.8087]], "relaxed_in": "r²SCAN+rVV10", "starting_structure": "a calculated one from the Open Quantum Materials Database"}, "ground_state": {"method": "r²SCAN+rVV10", "program": "dft", "energy_above_hull_meV_per_atom": 69, "magnetic_order": "none"}, "notes_on_the_results": {"notes": ["With spin–orbit coupling r²SCAN's bands have no gap, against 0.17 eV without it, and a metal's spectrum with the coupling hasn't been set up here."]}, "run_times": {"this_calculation": ["r²SCAN single point, 2 runs (6 atoms): 10 s (36 k-points) and 19 s (150 k-points) on 4 vCPUs (Intel Xeon).", "r²SCAN single point with band energies, 2 runs (6 atoms, 100 k-points): 21 s (bands at 13 k-points) and 34 s (bands at 77 k-points) on 4 vCPUs (Intel Xeon).", "r²SCAN+SOC single point with band energies (6 atoms, 64 k-points, with a search for the band edges over many further k-points): 21 s on 16 vCPUs (Intel Xeon).", "Together these used 11 vCPU-minutes."]}}